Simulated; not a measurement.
{"property": "core-level binding energies and their shifts (XPS)", "surface": "hydroxylated monoclinic HfO₂(-111), with 2.3 terminal OH and 2.3 bridging OH per nm²", "species": "AcOH (acetic acid), adsorbed whole. 1 of its O is bonded to 1 Hf of the surface. It donates 1 hydrogen bond.", "structure_from": "r²SCAN+rVV10 in our DFT code relaxed it, after a search with a learned potential. It's the lowest structure found in which the adsorbate stays whole, but the search also met a lower product of a reaction. In that functional it lies at -1.68 eV from the clean slab and the free adsorbate.", "series": ["Core levels after adsorption of the carboxylic acids, RCOOH, on hydroxylated monoclinic HfO₂(-111), with 2.3 terminal OH and 2.3 bridging OH per nm², changing the group R", "Core levels after adsorption of AcOH on hydroxylated crystalline oxides, changing the oxide", "Core levels after adsorption of AcOH on hydroxylated HfO₂, changing its form and face", "Core levels after adsorption of AcOH on the metals, nitrides and oxides that meet in selective deposition, changing the surface", "Core levels after adsorption of AcOH on monoclinic HfO₂(-111), changing how the surface is ended"], "slab": "The slab was cut from the bulk crystal, with 3 trilayers, of which the lowest is held. Water was split on it, at places that were sought with the learned potential PET-MAD and ranked in r²SCAN+rVV10. Its back has the same ending, which is held too. Here its cell has 16 H, 80 O, 36 Hf and 2 C in all, on 1.31 nm², which makes 0.76 of the added species per nm². A terminal OH can lean over to bridge two Hf at almost no change of energy, so an adsorbate can move it. On the like face of ZrO₂ every OH is bridging.", "definition": "A binding energy is the energy that takes one electron out of that atom's core shell, with the other electrons relaxed and the nuclei held, as in the main line of an X-ray photoelectron spectrum (XPS). It counts from the clean face's vacuum level, with the substrate's own lines held where they are on the clean face, as spectra are aligned in practice. A measured spectrum counts from the sample's Fermi level, and so lies several eV lower, so it's the distances between the lines here, the substrate's included, that compare with one. A shift is this line less the other, so that a positive one is a higher binding energy. Its initial-state part is the change in the depth of the shell's Kohn–Sham level without a hole, and its final-state part is the rest, which is negative where the hole is better screened. Satellites, multiplets and vibrations are left out.", "method": "Plane-wave PAW DFT in VASP 6.6.1, in r²SCAN, HSE06 and PBEsol, all on that one structure, with a cutoff of 450 eV, real-space projectors, Gaussian smearing of 0.05 eV, the Γ point, and the Coulomb kernel cut off across the vacuum. The PAW files are H, O, Hf_sv_GW and C. Each energy is the difference of two self-consistent total energies, with and without the hole (ΔSCF). The hole is spherical and has no spin, and the rest of the core is frozen. The runs have no spin. The electron leaves the slab. Our own classical correction turns the thin slab, with a hole in every cell, into a thick solid with one hole. It treats the hole as a charge in a layered dielectric (after Komsa and Pasquarello, Phys. Rev. Lett. 110, 095505, 2013), whose permittivity is the slab's own answer to a field in r²SCAN. With a hole the bands' fillings are held, with few or no empty bands, so VASP's warnings of too few bands and of their order are expected. The energy is minimised until a step gains under 3 meV, or for at most 16 steps (twice, if those still gain over 30), in PBEsol from the ground state's orbitals, and then in each other functional from the last one's. That aims at the state which grows out of the ground state, though where the hole pulls an empty level down, electrons can drift into it. Charges are Bader's, from critic2, and count the hole's own. They're only a rough guide to a shift, since a hole makes its atom's basin swell, and the border between two atoms of one element moves easily. So a species' gain of Bader electrons overstates what the hole draws from the slab, most of all where its atom is bonded to the surface. A bond here is a distance within about 0.4 Å of the sum of two covalent radii.", "scale": "The calculation gives only differences, so each functional is made to match one measured line of each element, which no shift depends on: O 1s at 539.9 eV in H2O gas (as given by Ozaki et al., 2016); C 1s at 290.84 eV in CH4 gas (as given by Wang and Chong, 2025); Hf 4f7/2 at 14.2 eV from the Fermi level in hafnium (as given by the X-Ray Data Booklet), with HSE06 made to match r²SCAN on HfCl4 gas instead. ", "known_errors": "Our lab check was on OH, water and small molecules on oxides, half of them on TiO₂. r²SCAN missed 14 measured shifts between two lines of one element in one sample by 0.30 eV on average, or 11% of their mean size (HSE06 by 0.31 eV and PBEsol by 0.29 eV), and by 1.1 at most, and had the right sign in 14 of the 14 of 0.2 eV or more. It missed 4 distances between lines of unlike elements by 0.34 eV on average, or 0.16% (HSE06 by 0.26 eV and PBEsol by 0.53 eV), and by 0.5 at most. That met our own marks. It had no case like this one, with such a species on this sort of substrate, so these values' errors may be larger. A transition metal's own line in a compound is less sure: r²SCAN missed 6 measured shifts of Ti, Cr, Fe and Co between gases by 0.45 eV on average, or 18% (HSE06 by 0.30 eV). The scale of Hf is set in a metallic crystal, and carries over to other materials less well. On such scales r²SCAN's binding energies of gases were off from measurements by -0.1 to +0.1 eV for Sn, -1.2 to -0.3 eV for Ti, -1.1 to -0.3 eV for Cr, +0.3 to +0.4 eV for Fe and +0.2 to +0.9 eV for Co (at most 0.3%), and no other element was tested. A distance between such a line and another element's has that error too, and shifts between like compounds should be surer. On the molecules by which we chose the PAW files, r²SCAN's shifts differed on average from those of all-electron PySCF, whose whole core relaxes, by 0.03 eV for O (2%; 8 molecules; 0.05 eV in the final-state part alone), 0.05 eV for C (1%; 10 molecules; 0.03 eV in the final-state part alone) and 0.04 eV for Hf (2%; 3 molecules; 0.25 eV in the final-state part alone). In tests on a few insulators and semiconductors, a line moved by 0.03 eV on average and 0.16 at most with the holes twice as far apart, at the same coverage (21 holes, in PBEsol); by 0.03 eV on average and 0.10 at most with a thicker slab (9 holes, in PBEsol); by 0.01 eV on average and 0.08 at most with a finer k-mesh (15 holes, in PBEsol); by 0.03 eV on average and 0.13 at most with a cutoff of 600 eV and exact projectors (9 holes, in r²SCAN). Between our thin slabs of one compound, the distance of the substrate's own lines from each other varies by up to about 0.4 eV (0.7 in SrTiO₃). No shift of a surface species from a free molecule was checked against measurements, and such a one also has the error of the face's vacuum level. The lines are for this coverage, and include the field of the species in the other cells. In three PBEsol tests outside metals, a quarter of the coverage moved a line by 0.14 to 0.37 eV, or 14 to 27% of the species' change to the vacuum level. A line also depends on its structure: bonds 0.02 Å shorter moved one molecule's Hf 4f by 0.22 eV.", "substrate": {"about": "Its own lines are of a hole on one atom near the clean slab's middle, which is only 5 Å under its outermost atoms, moved by their initial-state shifts to the mean of that element's atoms there.", "binding_energy_eV": {"Hf 4f7/2": {"r²SCAN": 21.33, "HSE06": 21.31, "PBEsol": 20.97}, "O 1s": {"r²SCAN": 535.2, "HSE06": 535.2, "PBEsol": 535.35}}, "standard_deviation_of_those_atoms'_levels_in_r²SCAN_eV": {"Hf": 0.05, "O": 0.21}, "electronic_permittivity_in_the_slab's_middle_in_r²SCAN": 4.5, "change_of_the_vacuum_level_from_the_clean_face's_in_r²SCAN_eV": -0.32}, "lines": [{"line": "O 1s", "atom": "O1", "which_is": "O in AcOH, bonded to C, and to Hf of the surface", "atoms_like_it_with_itself": 1, "bond_lengths_ang": {"C": [1.25], "surface Hf": [2.18]}, "height_over_the_clean_face's_outermost_heavy_atom_ang": 0.4, "binding_energy_eV": {"r²SCAN": 537.44, "HSE06": 537.42, "PBEsol": 537.46}, "shifts": [{"from": "the substrate's own line", "eV": {"r²SCAN": 2.24, "HSE06": 2.22, "PBEsol": 2.11}, "initial-state_part_in_r²SCAN_eV": 0.95, "final-state_part_in_r²SCAN_eV": 1.29}, {"from": "free AcOH's O bonded to C", "eV": {"r²SCAN": -0.75, "HSE06": -0.78, "PBEsol": -0.8}, "initial-state_part_in_r²SCAN_eV": 0.9, "final-state_part_in_r²SCAN_eV": -1.65}], "in_r²SCAN": {"bader_charge_without_and_with_the_hole_e": [-1.27, -0.73], "species'_gain_of_bader_electrons_with_the_hole": 0.16, "correction_for_the_hole's_images_already_included_eV": 2.66}}, {"line": "C 1s", "atom": "C2", "which_is": "C in AcOH, bonded to 2 O and C", "atoms_like_it_with_itself": 1, "bond_lengths_ang": {"O": [1.25, 1.28], "C": [1.49]}, "height_over_the_clean_face's_outermost_heavy_atom_ang": 1.3, "doubt": "Its energy was slow to settle, probably as electrons drifted into a level that the hole pulls down. So every functional's value may include some or all of that transfer, and a measured line may be split, or lie higher. ", "binding_energy_eV": {"r²SCAN": 294.32, "HSE06": 294.66, "PBEsol": 294.14}, "shifts": [{"from": "free AcOH's C bonded to 2 O and C", "eV": {"r²SCAN": -0.94, "HSE06": -0.82, "PBEsol": -1.03}, "initial-state_part_in_r²SCAN_eV": 0.86, "final-state_part_in_r²SCAN_eV": -1.8}], "in_r²SCAN": {"bader_charge_without_and_with_the_hole_e": [1.63, 0.49], "species'_gain_of_bader_electrons_with_the_hole": 0.28, "correction_for_the_hole's_images_already_included_eV": 2.66}}, {"line": "O 1s", "atom": "O3", "which_is": "O in AcOH, bonded to H and C", "atoms_like_it_with_itself": 1, "bond_lengths_ang": {"H": [1.09], "C": [1.28]}, "hydrogen_bonds": ["donated to O, 1.37 Å from the H"], "height_over_the_clean_face's_outermost_heavy_atom_ang": 1.6, "binding_energy_eV": {"r²SCAN": 538.25, "HSE06": 538.26, "PBEsol": 538.22}, "shifts": [{"from": "the substrate's own line", "eV": {"r²SCAN": 3.05, "HSE06": 3.06, "PBEsol": 2.87}, "initial-state_part_in_r²SCAN_eV": 1.56, "final-state_part_in_r²SCAN_eV": 1.49}, {"from": "free AcOH's O bonded to H and C", "eV": {"r²SCAN": -1.88, "HSE06": -1.89, "PBEsol": -1.92}, "initial-state_part_in_r²SCAN_eV": -0.1, "final-state_part_in_r²SCAN_eV": -1.78}], "in_r²SCAN": {"bader_charge_without_and_with_the_hole_e": [-1.24, -0.71], "species'_gain_of_bader_electrons_with_the_hole": 0.18, "correction_for_the_hole's_images_already_included_eV": 2.72}}, {"line": "C 1s", "atom": "C4", "which_is": "C in AcOH, bonded to 3 H and C", "atoms_like_it_with_itself": 1, "bond_lengths_ang": {"H": [1.09, 1.09, 1.09], "C": [1.49]}, "height_over_the_clean_face's_outermost_heavy_atom_ang": 2.1, "binding_energy_eV": {"r²SCAN": 290.78, "HSE06": 290.83, "PBEsol": 290.7}, "shifts": [{"from": "free AcOH's C bonded to 3 H and C", "eV": {"r²SCAN": -0.8, "HSE06": -0.78, "PBEsol": -0.86}, "initial-state_part_in_r²SCAN_eV": 0.38, "final-state_part_in_r²SCAN_eV": -1.18}], "in_r²SCAN": {"bader_charge_without_and_with_the_hole_e": [0.01, -1.08], "species'_gain_of_bader_electrons_with_the_hole": 0.12, "correction_for_the_hole's_images_already_included_eV": 2.88}}, {"line": "Hf 4f7/2", "atom": "Hf5", "which_is": "surface Hf bonded to 6 O, and to O of the species", "atoms_like_it_with_itself": 1, "bond_lengths_ang": {"O": [2.08, 2.13, 2.13, 2.15, 2.18, 2.25], "species O": [2.18]}, "height_over_the_clean_face's_outermost_heavy_atom_ang": -1.8, "binding_energy_eV": {"r²SCAN": 21.53, "HSE06": 21.52, "PBEsol": 21.16}, "shifts": [{"from": "the substrate's own line", "eV": {"r²SCAN": 0.2, "HSE06": 0.22, "PBEsol": 0.19}, "initial-state_part_in_r²SCAN_eV": 0.12, "final-state_part_in_r²SCAN_eV": 0.08}], "in_r²SCAN": {"bader_charge_without_and_with_the_hole_e": [2.69, 2.83], "correction_for_the_hole's_images_already_included_eV": 2.3}}], "agreement_of_the_functionals": {"shifts_whose_sign_they_agree_on": 7, "shifts_whose_sign_they_disagree_on": 0, "their_mean_span": "0.10 eV, or 7% of the shifts' mean size"}, "clean_face's_top_atoms'_binding_energies_in_r²SCAN_eV": ["O bonded to H and Hf, 0.0 Å deep: 535.96", "Hf bonded to 7 O, 1.9 Å deep: 21.28", "Hf bonded to 7 O, 2.2 Å deep: 21.59", "O bonded to H and 2 Hf, 0.6 Å deep: 536.22", "O bonded to 3 Hf, 1.3 Å deep: 534.75", "O bonded to 3 Hf, 1.2 Å deep: 535.15", "Hf bonded to 6 O, 1.9 Å deep: 21.52", "O bonded to 4 Hf, 2.8 Å deep: 535.51", "O bonded to 3 Hf, 2.0 Å deep: 534.75", "O bonded to 3 Hf, 1.7 Å deep: 535.11", "O bonded to 3 Hf, 3.2 Å deep: 535.19"], "structure": {"about": "In Å, with z along the outward normal. The atoms with lines are numbered, and the rest of the species and the slab's nearest atoms follow.", "cell_ang": [[11.87, 0.0, 0.0], [-4.945, 11.033, 0.0], [0.0, 0.0, 24.0]], "atoms": ["O1 0.00 0.00 0.00", "C2 0.72 0.48 0.90", "O3 1.89 0.03 1.17", "C4 0.22 1.61 1.73", "Hf5 -0.23 -0.04 -2.17", "H -0.75 1.36 2.15", "H 0.09 2.47 1.07", "H 0.92 1.87 2.52", "H 2.18 -0.78 0.50", "O 2.71 -1.74 -0.32", "H 3.60 -1.88 0.00", "O -0.15 -0.28 -4.23", "O 1.82 0.53 -2.17", "O -1.47 -1.67 -1.58", "O 0.91 -1.86 -2.31", "O -0.65 2.06 -1.78", "O -2.27 0.40 -3.00", "H -2.12 1.58 0.06", "O 1.96 3.14 -1.03", "H 1.82 -3.52 -0.59", "Hf 2.89 -1.30 -2.40", "H 2.48 3.89 -0.63", "O -2.95 1.72 -0.41", "Hf -3.24 -1.58 -2.63", "Hf -0.37 -3.46 -2.10", "Hf -1.92 0.53 -5.10", "Hf -2.71 2.37 -2.33", "Hf 0.30 3.91 -2.12"]}, "run_times": ["the ground state of a slab in VASP, in PBEsol and then r²SCAN and then HSE06, with its answer to a field (134 atoms): 4,264 s on 16 vCPUs (AMD EPYC).", "a core hole of a slab in VASP, in PBEsol and then r²SCAN and then HSE06, 5 runs (134 atoms): 1,491 to 2,206 s each on 16 vCPUs (AMD EPYC, Intel Xeon)."]}